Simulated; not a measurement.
{"formula": "GaN", "crystal": "GaN", "space_group": "P6_3mc", "property": "how much a point defect lowers the lattice thermal conductivity", "of": {"defect": "B on N's site", "site": "2b (0.3333, 0.6667, 0.3768)", "charge": -1, "unpaired_electrons": 1, "guest's_distance_from_that_site_in_r²SCAN_Å": 0.02, "masses_amu": {"B": 10.8, "N": 14.0}, "1e20_per_cm3_as_percent_of_the_atoms": 0.11}, "series": ["Defects on N's site in GaN, at a charge of −1, as scatterers of heat", "B on N's site in GaN, at each charge, as a scatterer of heat", "B on N's site in different crystals, at a charge of −1, as a scatterer of heat"], "method": {"programs": "VASP 6.6.1 for the forces, phono3py 4.13 for three-phonon scattering and the Boltzmann equation, FourPhonon 1.3 for four-phonon scattering, and our own scripts for the sum over the three lowest branches, isotope scattering (by Tamura's formula), relaxations, force constants and T-matrix", "steps": ["The defect's spin and starting structure were taken from a separate search of ours in VASP, among several structures. By that search's energies in r²SCAN, set against HSE06's band edges, this is its stable charge for Fermi levels from 1.79 to 2.5 eV above the valence-band top, in a gap of 3.21 eV.", "It was relaxed in r²SCAN in supercells of 72 and 192 sites, and from r²SCAN's structure in HSE06 and in PBEsol in 72, each at that method's own lattice constants, in a uniform background charge, with its spin held. Since one k-point can distort a defect in the small supercell, r²SCAN relaxed it there with 3 symmetric ones, and the force that one alone then leaves was taken out of the other two methods' relaxations. Its distances and stretching constants are given for the large supercell in r²SCAN, and for the small one in the other two. ", "In each of those, force constants were calculated for the guest and its first neighbours, and for any far-moved or spin-bearing atoms and their neighbours, by moves of ±0.02 Å, with symmetry used for equivalent atoms. In r²SCAN's small supercell that was done for the nearest 18 atoms, out to about the second neighbours, and every method takes the outer ones' part from there. HSE06 and PBEsol take the change from the small supercell to the large one from r²SCAN. Further out, to about 9 Å, the change in the force constants comes from the defect's strain and the pure crystal's third-order constants.", "Each phonon's rate of scattering is the T-matrix's, which holds to all orders for one defect in an endless crystal (after Mingo and others, 2010). It's averaged over the defect's orientations, multiplied by the concentration, and added to the phonon's other rates. A rate that is given for a frequency is a weighted mean over the phonons within about 12% of it, each scaled to it as the fourth power (or within about 20% and as the square, for the pure crystal's). So near a sharp resonance it can be far from the rate at that very frequency. Mass and bonds interfere, so their separate parts don't add up to the whole. A resonance here is a frequency at which one scattering channel's phase shift rises through an odd multiple of π/2, where that channel scatters as strongly as it can. It may be sharp or very broad, and is counted only if the shift goes on by at least 0.1π before it falls back. The shifts are found with the crystal's spectrum smoothed over about 0.2% of its highest frequency, so a resonance that needs a sharper feature of that spectrum, such as a flat band's edge, isn't counted. In 200 tests on coarser grids of frequencies and wavevectors, 96% gave the same result within 3%. In the others the lowest resonance moved by up to 60%, or was found on only one grid.", "The pure crystal was relaxed in each method, at 0 K and with no thermal expansion. HSE06's was relaxed in r²SCAN with the hybrid's change in the forces and stress added, as found in a supercell of 72 atoms.", "Its harmonic force constants come from moving each atom by ±0.02 Å, in r²SCAN in a supercell of 192 atoms. HSE06's and PBEsol's are those, plus the method's own difference from r²SCAN in 72 atoms. Each supercell has one k-point, away from Γ, and a cutoff of 420 eV. The dipoles' long-range part has VASP's Born charges in PBEsol, and the electronic permittivity in r²SCAN from our DFT code. It's multiplied by 1.05 in HSE06 and 0.91 in PBEsol, as fitted to their distant force constants.", "Its third- and fourth-order constants were fitted to the forces in small, randomly shaken supercells, in r²SCAN and in PBEsol. HSE06 has no fit of its own. It takes r²SCAN's, with the third order multiplied by 0.99, the ratio of the two methods' cubic forces in one shaken supercell.", "The conductivity is the lattice's alone, with three-phonon, four-phonon and natural isotope scattering, and is a mean over directions unless one is named. Relaxation times were summed over a mesh of 10,935 wavevectors, except in the three lowest branches, which our own script summed over 6,000 distinct ones that crowd towards Γ. There the three- and four-phonon rates are interpolated, with the three-phonon ones near Γ calculated on meshes two and four times as fine. For longer waves than were calculated, both are taken to fall as the square of the frequency. What the full solution of the Boltzmann equation adds to the relaxation times' result was taken from a mesh of 2,025 wavevectors, and the tunnelling between branches was added."], "known_error": "This method missed our pass mark against measurements at 300 K. For 11 impurities that give few free carriers, r²SCAN's added thermal resistivity is typically off by a factor of 1.6, either way, where the mark was 1.5. The worst three are off by 2.5 to 3, and the conductivity itself typically by 22%. Of 21 pairs of their samples that differ clearly, 15 are in the right order. A twelfth impurity gave no result. It's much worse for dopants that give free carriers. For five in Si, 3C-SiC and GaN, the measured added resistivity is typically four times r²SCAN's, and can be far more, probably because the carriers' own scattering is left out. So these values aren't those of a crystal with that many free carriers. The change in the force constants is cut off beyond the nearest atoms, in every method alike. Against r²SCAN's own forces for a frozen sound wave, on ten dopants, that put the bonds' part of the scattering off by about 10% in the middle of the acoustic band, and by a typical factor of 1.5 (2.7 at worst) at the lowest frequencies tested, either way. Against published calculations of 12 defects, r²SCAN's added resistivity is within 40% for nine. For three shallow dopants it's about two to four times smaller than theirs, which we haven't explained."}, "results": {"r²SCAN": {"mean_conductivity_at_300_K_without_free_carriers_W_per_m_K": {"pure": 236, "1e17 per cm³": 236, "1e18 per cm³": 231, "1e19 per cm³": 198, "1e20 per cm³": 99.4, "1e21 per cm³": 28.4}, "defects_per_cm3_that_lower_it_by": {"a tenth": 5.6e+18, "half": 6.7e+19}, "with_1e20_defects_per_cm3": {"fall_at_300_K_percent": 58, "added_thermal_resistivity_at_300_K_m_K_per_kW": 5.8, "conductivity_at_300_K_with_part_of_the_scattering_W_per_m_K": {"the change of mass alone": 236, "the change of the bonds alone": 99.0}, "other_conductivities_W_per_m_K": {"across c, at 300 K": {"pure": 234, "with_defects": 97.2}, "along c, at 300 K": {"pure": 241, "with_defects": 104}, "at 200 K": {"pure": 388, "with_defects": 128}, "at 400 K": {"pure": 169, "with_defects": 82.6}, "at 600 K": {"pure": 106, "with_defects": 62.3}, "with boundaries that limit free paths to 20 nm, at 300 K": {"pure": 21.3, "with_defects": 16.9}, "with boundaries that limit free paths to 100 nm, at 300 K": {"pure": 61.5, "with_defects": 37.1}, "with boundaries that limit free paths to 1000 nm, at 300 K": {"pure": 147, "with_defects": 63.9}}, "below_which_half_of_the_heat_is_carried_by_relaxation_times_at_300_K": {"frequency_THz": {"pure": 3.5}, "free_path_nm": {"pure": 350}}, "mean_scattering_rates_of_phonons_at_300_K_per_ns": {"1 THz": {"by_their_mass_alone": 9.2e-05, "in_the_pure_crystal": 1.3}, "1.5 THz": {"by_their_mass_alone": 0.00045, "in_the_pure_crystal": 2.2}, "2 THz": {"by_their_mass_alone": 0.0014, "in_the_pure_crystal": 3.9}, "3 THz": {"by_their_mass_alone": 0.0069, "in_the_pure_crystal": 12}, "4 THz": {"by_their_mass_alone": 0.026, "in_the_pure_crystal": 30}, "6 THz": {"by_their_mass_alone": 0.044, "in_the_pure_crystal": 27}}}, "lowest_resonance": "none up to 8 THz, below which over 90% of the pure crystal's heat is carried", "the_guest's_neighbours": [{"to": "1 Ga", "distance_Å": 1.98, "stretching_constant_eV_per_Å2": 10.8}, {"to": "2 Ga", "distance_Å": 1.98, "stretching_constant_eV_per_Å2": 9.8}, {"to": "1 Ga", "distance_Å": 2.01, "stretching_constant_eV_per_Å2": 8.0}], "N's_neighbours_in_the_pure_crystal": [{"to": "4 Ga", "distance_Å": 1.95, "stretching_constant_eV_per_Å2": 8.2}], "principal_stiffnesses_against_moving_that_atom_alone_eV_per_Å2": {"B": [15.2, 17.4, 19.1], "N in the pure crystal": [19.4, 19.4, 19.5]}}, "HSE06": {"mean_conductivity_at_300_K_without_free_carriers_W_per_m_K": {"pure": 234, "1e17 per cm³": 234, "1e18 per cm³": 228, "1e19 per cm³": 189, "1e20 per cm³": 90.9, "1e21 per cm³": 25.9}, "defects_per_cm3_that_lower_it_by": {"a tenth": 4.3e+18, "half": 5.5e+19}, "with_1e20_defects_per_cm3": {"fall_at_300_K_percent": 61, "added_thermal_resistivity_at_300_K_m_K_per_kW": 6.7, "conductivity_at_300_K_with_part_of_the_scattering_W_per_m_K": {"the change of mass alone": 234, "the change of the bonds alone": 90.5}, "other_conductivities_W_per_m_K": {"across c, at 300 K": {"pure": 235, "with_defects": 89.1}, "along c, at 300 K": {"pure": 234, "with_defects": 94.5}, "at 200 K": {"pure": 390, "with_defects": 116}, "at 400 K": {"pure": 167, "with_defects": 75.9}, "at 600 K": {"pure": 104, "with_defects": 57.5}, "with boundaries that limit free paths to 20 nm, at 300 K": {"pure": 21.5, "with_defects": 16.6}, "with boundaries that limit free paths to 100 nm, at 300 K": {"pure": 60.9, "with_defects": 35.0}, "with boundaries that limit free paths to 1000 nm, at 300 K": {"pure": 144, "with_defects": 57.8}}, "below_which_half_of_the_heat_is_carried_by_relaxation_times_at_300_K": {"frequency_THz": {"pure": 3.4}, "free_path_nm": {"pure": 370}}, "mean_scattering_rates_of_phonons_at_300_K_per_ns": {"1 THz": {"by_their_mass_alone": 8.7e-05, "in_the_pure_crystal": 1.2}, "1.5 THz": {"by_their_mass_alone": 0.00043, "in_the_pure_crystal": 2.1}, "2 THz": {"by_their_mass_alone": 0.0013, "in_the_pure_crystal": 3.9}, "3 THz": {"by_their_mass_alone": 0.0064, "in_the_pure_crystal": 12}, "4 THz": {"by_their_mass_alone": 0.023, "in_the_pure_crystal": 30}, "6 THz": {"by_their_mass_alone": 0.042, "in_the_pure_crystal": 29}}}, "lowest_resonance": "none up to 8 THz, below which over 90% of the pure crystal's heat is carried", "the_guest's_neighbours": [{"to": "2 Ga", "distance_Å": 1.98, "stretching_constant_eV_per_Å2": 10.2}, {"to": "1 Ga", "distance_Å": 1.98, "stretching_constant_eV_per_Å2": 11.3}, {"to": "1 Ga", "distance_Å": 2.01, "stretching_constant_eV_per_Å2": 7.9}], "N's_neighbours_in_the_pure_crystal": [{"to": "3 Ga", "distance_Å": 1.94, "stretching_constant_eV_per_Å2": 8.1}, {"to": "1 Ga", "distance_Å": 1.95, "stretching_constant_eV_per_Å2": 7.6}], "principal_stiffnesses_against_moving_that_atom_alone_eV_per_Å2": {"B": [14.6, 17.2, 19.6], "N in the pure crystal": [19.4, 19.7, 19.7]}}, "PBEsol": {"mean_conductivity_at_300_K_without_free_carriers_W_per_m_K": {"pure": 221, "1e17 per cm³": 220, "1e18 per cm³": 217, "1e19 per cm³": 187, "1e20 per cm³": 95.2, "1e21 per cm³": 27.9}, "defects_per_cm3_that_lower_it_by": {"a tenth": 5.9e+18, "half": 7.1e+19}, "with_1e20_defects_per_cm3": {"fall_at_300_K_percent": 57, "added_thermal_resistivity_at_300_K_m_K_per_kW": 6.0, "conductivity_at_300_K_with_part_of_the_scattering_W_per_m_K": {"the change of mass alone": 220, "the change of the bonds alone": 94.8}, "other_conductivities_W_per_m_K": {"across c, at 300 K": {"pure": 220, "with_defects": 93.0}, "along c, at 300 K": {"pure": 223, "with_defects": 99.5}, "at 200 K": {"pure": 367, "with_defects": 124}, "at 400 K": {"pure": 157, "with_defects": 78.5}, "at 600 K": {"pure": 97.0, "with_defects": 58.4}, "with boundaries that limit free paths to 20 nm, at 300 K": {"pure": 20.6, "with_defects": 16.2}, "with boundaries that limit free paths to 100 nm, at 300 K": {"pure": 58.6, "with_defects": 35.2}, "with boundaries that limit free paths to 1000 nm, at 300 K": {"pure": 138, "with_defects": 60.7}}, "below_which_half_of_the_heat_is_carried_by_relaxation_times_at_300_K": {"frequency_THz": {"pure": 3.4}, "free_path_nm": {"pure": 350}}, "mean_scattering_rates_of_phonons_at_300_K_per_ns": {"1 THz": {"by_their_mass_alone": 9.8e-05, "in_the_pure_crystal": 1.3}, "1.5 THz": {"by_their_mass_alone": 0.00049, "in_the_pure_crystal": 2.4}, "2 THz": {"by_their_mass_alone": 0.0015, "in_the_pure_crystal": 4.1}, "3 THz": {"by_their_mass_alone": 0.0075}, "4 THz": {"by_their_mass_alone": 0.03, "in_the_pure_crystal": 33}, "6 THz": {"by_their_mass_alone": 0.041, "in_the_pure_crystal": 29}}}, "lowest_resonance": "none up to 7.8 THz, below which over 90% of the pure crystal's heat is carried", "the_guest's_neighbours": [{"to": "2 Ga", "distance_Å": 1.97, "stretching_constant_eV_per_Å2": 10.4}, {"to": "1 Ga", "distance_Å": 1.97, "stretching_constant_eV_per_Å2": 11.2}, {"to": "1 Ga", "distance_Å": 2.0, "stretching_constant_eV_per_Å2": 8.5}], "N's_neighbours_in_the_pure_crystal": [{"to": "4 Ga", "distance_Å": 1.95, "stretching_constant_eV_per_Å2": 7.9}], "principal_stiffnesses_against_moving_that_atom_alone_eV_per_Å2": {"B": [14.8, 17.3, 18.8], "N in the pure crystal": [18.3, 18.5, 18.5]}}}, "structure": {"host": {"cell_in_Å": {"r²SCAN": {"a": 3.189, "c": 5.193}, "HSE06": {"a": 3.184, "c": 5.18}, "PBEsol": {"a": 3.181, "c": 5.182}}, "sites_in_r²SCAN": [["Ga", "2b", 0.3333, 0.6667, 0.0], ["N", "2b", 0.3333, 0.6667, 0.3768]], "starting_structure": "a calculated one from the Materials Project"}, "the_guest's_place_in_r²SCAN_as_fractions_of_the_cell": [0.335, 0.669, 0.373], "nearby_atoms_in_r²SCAN_in_Å_from_the_guest_with_x_along_a_and_y_in_the_plane_of_a_and_b": [["B", 0.0, 0.0, 0.0], ["Ga", 0.06, 0.03, -1.98], ["Ga", -0.08, 1.87, 0.66], ["Ga", 1.58, -1.01, 0.66], ["Ga", -1.61, -0.94, 0.75], ["N", -1.59, -0.92, -2.61], ["N", 3.2, -0.03, 0.02], ["N", 1.58, 2.78, 0.02], ["N", -3.21, -0.01, 0.03], ["Ga", 0.0, 0.0, 3.22], ["N", -1.62, -2.79, 0.03], ["N", 1.61, -0.95, 2.65], ["N", -0.01, 1.87, 2.65], ["N", 1.64, -0.95, -2.66], ["N", 0.0, 1.88, -2.66], ["N", -1.65, 2.82, 0.01], ["N", 1.62, -2.85, 0.01], ["N", -1.63, -0.95, 2.7]]}, "notes": {"on all the methods": ["These values are for this defect alone, spread at random, with no clusters or precipitates. The higher concentrations may be far more than the crystal can dissolve.", "A charged defect comes with free carriers or with other defects that balance its charge, and their own scattering is left out, as is any heat that carriers conduct. For a shallow dopant, the free carriers can scatter more than the dopant does.", "The charge's pull on the ions is included only within the supercell. In 16 tests in r²SCAN, carrying it on to 11 Å by Coulomb's law typically raised the added resistivity by about 10% (from −4 to +21%), so it's probably a little low here, unless other charges screen that pull. The rates at the lowest frequencies typically rose by half, and at most nearly threefold, while some others fell. In 56 more tests it moved the lowest resonance by over 10% in about a tenth, and at most by a factor of two.", "Scattering by the defect's spin, or by its hopping between equivalent distortions, is left out.", "Spin–orbit coupling is left out.", "In r²SCAN, the added resistivity at 1e20 per cm³ changes by 1.6% without the finest mesh of wavevectors, by relaxation times, and by 16% if the second neighbours' own force constants come from the strain alone. So the change in the bonds reaches far, and some of it probably lies beyond the atoms that were moved.", "In the small supercell, one k-point leaves a force of up to 0.10 eV/Å in r²SCAN on the structure that was relaxed with several. So the defect feels its periodic images strongly there, and the other methods' differences from r²SCAN are less sure.", "The pure crystal's own force constants and scattering rates were calculated once beforehand, in 599 core-hours, which the runs below leave out.", "VASP prints its BRMIX warning once in a charged cell's first, rough run, since that starts from neutral atoms' density. That one is harmless."]}, "run_times": ["r²SCAN relaxation in VASP, 4 runs (72 to 192 atoms): 536 to 3,431 s each on 32 vCPUs (AMD EPYC, Intel Xeon).", "r²SCAN relaxation in VASP (72 atoms): 321 s on 16 vCPUs (AMD EPYC).", "r²SCAN force constants in VASP, 12 runs (72 atoms): 1,058 to 2,429 s each on 16 vCPUs (AMD EPYC, Intel Xeon).", "the change in the force constants, and the supercell's stability, 4 runs: 2 s each on 4 vCPUs (AMD EPYC, Intel Xeon).", "r²SCAN force constants in VASP, 4 runs (192 atoms): 5,287 to 11,936 s each on 32 vCPUs (AMD EPYC, Intel Xeon).", "the T-matrix, and the Boltzmann equation in phono3py, 3 runs: 187 to 321 s each on 16 vCPUs (AMD EPYC, Intel Xeon).", "the scattering's phase shifts, for any resonances, 3 runs: 56 to 90 s each on 16 vCPUs (AMD EPYC, Intel Xeon).", "HSE06 relaxation in VASP (72 atoms): 2,173 s on 32 vCPUs (AMD EPYC).", "HSE06 single point, with the orbitals' phases, in VASP (72 atoms): 676 s on 32 vCPUs (AMD EPYC).", "HSE06 force constants in VASP, 4 runs (72 atoms): 3,732 to 4,102 s each on 32 vCPUs (AMD EPYC, Intel Xeon).", "PBEsol relaxation in VASP (72 atoms): 509 s on 16 vCPUs (AMD EPYC).", "PBEsol force constants in VASP (72 atoms): 3,302 s on 16 vCPUs (Intel Xeon)."]}